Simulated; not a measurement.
{"formula": "Y2MgRhO6", "space_group": "P2_1/c", "property": "magnetic ground state among collinear orders", "method": {"name": "r²SCAN", "program": "dft", "known_error": "On insulators without a U in our tests, it told rightly whether a magnet has a net moment or is an antiferromagnet in 124 of 135, missed measured ordered moments by 0.4 μB on average, and gave an order to 9 of 22 that really have none. Its competing phases and elements may have used one too. Put on one zero, their energies agreed within 0.13 meV per atom in nine of ten, but about one magnetic run in fifty ended in another state."}, "notes": ["The moments are spins alone, and a site's is that within a sphere whose radius is about 0.4 of its atom's shortest bond. That holds only a third to three quarters of a 4d or 5d ion's spin.", "A label such as O1 counts that element's sites, in the structure's order."], "caution": "Some of these results are doubtful; see the notes after them.", "values": {"magnetic_order": "antiferromagnetic", "kind_of_order_is_decided_in_this_method": true, "net_moment_μB_per_formula_unit": 0.0, "site_moments_μB": {"Rh": [0.5, -0.5], "O1": [0.06, -0.06], "O3": [0.07, -0.07]}, "list_of_orders": [{"order": "the ground state's order (spins opposed in all of the Rh–Rh pairs at 5.30 Å, all at 5.41 Å, none at 5.43 Å and none at 5.64 Å)", "energy_meV_per_magnetic_atom": -5.4}, {"order": "spins opposed in none of the Rh–Rh pairs at 5.30 Å, half at 5.41 Å, half at 5.43 Å and none at 5.64 Å", "energy_meV_per_magnetic_atom": -0.4}, {"order": "parallel spins", "energy_meV_per_magnetic_atom": 0}, {"order": "spins opposed in all of the Rh–Rh pairs at 5.30 Å, half at 5.41 Å, half at 5.43 Å and none at 5.64 Å", "energy_meV_per_magnetic_atom": 1.1}]}, "structure": {"cell": {"a": 5.295, "b": 5.64, "c": 9.279, "beta": 125.14}, "sites": [["Y", "4e", 0.2703, 0.0728, 0.7474], ["Mg", "2a", 0, 0, 0], ["Rh", "2d", 0.5, 0, 0.5], ["O", "4e", 0.1378, 0.0404, 0.2537], ["O", "4e", 0.2491, 0.6952, 0.0597], ["O", "4e", 0.3773, 0.2015, 0.0598]], "relaxed_in": "r²SCAN", "starting_structure": "a calculated one from the Open Quantum Materials Database"}, "ground_state": {"method": "r²SCAN", "program": "dft", "energy_above_hull_meV_per_atom": 20}, "notes_on_the_results": {"notes": ["By their coarse meshes of k-points, the list's energies can be several meV off.", "Spins are opposed in all of the Rh–Rh pairs at 5.30 Å and in all at 5.41 Å. The spins form alternating (100) layers, 4.3 Å apart.", "This is the lowest state found from nine collinear starts. The list's distances and energies, per Rh, are from rougher runs with fewer k-points, on the structure relaxed from parallel spins. With the full k-points, and relaxed only where that promised a gain, this state lies 5.4 meV per Rh below parallel spins. Relaxing this order promised next to no gain, so its structure is the one to which the parallel start relaxed. The list leaves out further states, from +1.2 up.", "Without a U, the gap in r²SCAN of a compound with moments on an open d shell can be several times too narrow.", "The ground state leaves out spin–orbit coupling, which is strong on Rh, and can change or remove the moments, and with them the order and any gap."]}}